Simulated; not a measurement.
{"material": "Si/Ge on Si₀.₅₆₂₅Ge₀.₄₃₇₅(001)", "family": "junctions of silicon, germanium and tin", "design": {"substrate": "Si0.5625Ge0.4375", "face": "001", "first": "Si", "second": "Ge"}, "junction": "Si/Ge on Si₀.₅₆₂₅Ge₀.₄₃₇₅(001)", "substrate": "Si0.5625Ge0.4375", "face": "001", "method": "VASP. Each layer is strained to the substrate's lattice and relaxed in r²SCAN+rVV10. Its band edges are HSE06's, plus the shift that spin–orbit coupling gives the valence edge in r²SCAN. A superlattice of the two, relaxed in r²SCAN, lines them up. An alloy's conduction edge is the centre of its lowest unfolded valley.", "check_against_measurements": {"summary": "Against 19 measured junctions on (001), the barrier for holes missed by 0.10 eV on average, which passed narrowly. Most were measured by only one laboratory each, 17 have pure silicon as one side, and only three differ in tin, by up to 10%. The four barriers for electrons all join silicon to alloys with at most 35% germanium, so those in germanium-rich or tin alloys are unchecked, as are junctions of germanium with its tin alloys, the (110) face and the gaps.", "properties": {"barrier for holes": {"bar": "met", "least_change_taken_as_resolved": "0.2 eV"}, "barrier for electrons": {"bar": "missed, with only four measured junctions against the six needed, though those were 0.05 eV off on average", "least_change_taken_as_resolved": "0.2 eV"}}}, "limits": "The atoms are at rest and the interfaces abrupt. Each layer is taken as coherent and uniform, whether or not it could be grown so. This method's gaps are mostly too small, by up to about 0.3 eV in cubic III–V compounds, 0.5 in cubic II–VI ones and 0.9 in ZnO, so it can close a narrow gap that is really open.", "definition": "A barrier is the step in energy that a carrier meets in passing from the first layer into the second, as the mean of the superlattice's two interfaces. For electrons it is the second layer's conduction edge less the first's, and for holes the first layer's valence edge less the second's.", "barriers_eV": {"HSE06": {"electrons": 0.658, "holes": -0.726}, "HSE06 with spin–orbit coupling": {"electrons": 0.658, "holes": -0.821}}, "alignment_as_calculated": "of type II, with electrons in the first layer and holes in the second, whose edges lie 0.01 eV apart (within the method's error of touching)", "first_layer": {"material": "Si", "cell": "four atoms", "unstrained_a_by_Vegards_law_A": 5.432, "mean_strain_in_plane_percent": 1.75, "strain_along_growth_axis_percent": -1.34, "mean_tensile_stress_in_plane_GPa": 3.1, "mean_bond_lengths_A": {"Si–Si": 2.369}, "band_gap_eV": {"HSE06": 0.837, "HSE06 with spin–orbit coupling": 0.835}, "HSE06_valleys_above_conduction_edge_eV": {"Δ": [0.29, 0.29, -0.0], "X": [0.43, 0.43, 0.18], "L": [1.13, 1.13, 1.13, 1.13], "Γ": [2.25]}, "r2SCAN_splitting_of_top_two_valence_bands_eV": 0.209, "structure_before_relaxing": {"cell_A": [[3.908, 0.0, 0.0], [0.0, 3.908, 0.0], [0.0, 0.0, 5.344]], "symbols": ["Si", "Si", "Si", "Si"], "positions_A": [[0.0, 0.0, 0.668], [1.954, 0.0, 2.004], [1.954, 1.954, 3.34], [0.0, 1.954, 4.676]]}, "structure_after_relaxing": {"cell_A": [[3.908, 0.0, 0.0], [0.0, 3.908, 0.0], [0.0, 0.0, 5.359]], "symbols": ["Si", "Si", "Si", "Si"], "positions_A": [[-0.0, 0.0, 0.67], [1.954, -0.0, 2.01], [1.954, 1.954, 3.349], [0.0, 1.954, 4.689]]}}, "second_layer": {"material": "Ge", "cell": "four atoms", "unstrained_a_by_Vegards_law_A": 5.65, "mean_strain_in_plane_percent": -2.18, "strain_along_growth_axis_percent": 1.63, "mean_tensile_stress_in_plane_GPa": -3.4, "mean_bond_lengths_A": {"Ge–Ge": 2.425}, "band_gap_eV": {"HSE06": 0.769, "HSE06 with spin–orbit coupling": 0.672}, "HSE06_valleys_above_conduction_edge_eV": {"L": [0.0, 0.0, 0.0, 0.0], "Δ": [0.01, 0.01, 0.38], "X": [0.22, 0.22, 0.56], "Γ": [0.29]}, "r2SCAN_splitting_of_top_two_valence_bands_eV": 0.131, "structure_before_relaxing": {"cell_A": [[3.908, 0.0, 0.0], [0.0, 3.908, 0.0], [0.0, 0.0, 5.768]], "symbols": ["Ge", "Ge", "Ge", "Ge"], "positions_A": [[0.0, 0.0, 0.721], [1.954, 0.0, 2.163], [1.954, 1.954, 3.605], [0.0, 1.954, 5.047]]}, "structure_after_relaxing": {"cell_A": [[3.908, 0.0, 0.0], [0.0, 3.908, 0.0], [0.0, 0.0, 5.742]], "symbols": ["Ge", "Ge", "Ge", "Ge"], "positions_A": [[0.0, -0.0, 0.718], [1.954, -0.0, 2.153], [1.954, 1.954, 3.589], [-0.0, 1.954, 5.024]]}}, "superlattice_before_relaxing": {"cell_A": [[3.908, 0.0, 0.0], [0.0, 3.908, 0.0], [0.0, 0.0, 33.304]], "symbols": ["Si", "Si", "Si", "Si", "Si", "Si", "Si", "Si", "Si", "Si", "Si", "Si", "Ge", "Ge", "Ge", "Ge", "Ge", "Ge", "Ge", "Ge", "Ge", "Ge", "Ge", "Ge"], "positions_A": [[0.0, 0.0, 0.67], [1.954, 0.0, 2.01], [1.954, 1.954, 3.349], [0.0, 1.954, 4.689], [0.0, 0.0, 6.029], [1.954, 0.0, 7.369], [1.954, 1.954, 8.708], [0.0, 1.954, 10.048], [0.0, 0.0, 11.388], [1.954, 0.0, 12.728], [1.954, 1.954, 14.067], [0.0, 1.954, 15.407], [0.0, 0.0, 16.795], [1.954, 0.0, 18.23], [1.954, 1.954, 19.666], [0.0, 1.954, 21.101], [0.0, 0.0, 22.537], [1.954, 0.0, 23.972], [1.954, 1.954, 25.408], [0.0, 1.954, 26.844], [0.0, 0.0, 28.279], [1.954, 0.0, 29.715], [1.954, 1.954, 31.15], [0.0, 1.954, 32.586]]}, "superlattice_after_relaxing": {"cell_A": [[3.908, 0.0, 0.0], [0.0, 3.908, 0.0], [0.0, 0.0, 33.304]], "symbols": ["Si", "Si", "Si", "Si", "Si", "Si", "Si", "Si", "Si", "Si", "Si", "Si", "Ge", "Ge", "Ge", "Ge", "Ge", "Ge", "Ge", "Ge", "Ge", "Ge", "Ge", "Ge"], "positions_A": [[-0.0, -0.0, 0.682], [1.954, -0.0, 2.014], [1.954, 1.954, 3.353], [-0.0, 1.954, 4.692], [-0.0, -0.0, 6.03], [1.954, -0.0, 7.369], [1.954, 1.954, 8.708], [0.0, 1.954, 10.047], [0.0, 0.0, 11.385], [1.954, 0.0, 12.724], [1.954, 1.954, 14.063], [0.0, 1.954, 15.395], [0.0, 0.0, 16.777], [1.954, 0.0, 18.221], [1.954, 1.954, 19.658], [-0.0, 1.954, 21.095], [-0.0, 0.0, 22.533], [1.954, 0.0, 23.971], [1.954, 1.954, 25.409], [0.0, 1.954, 26.847], [-0.0, 0.0, 28.285], [1.954, -0.0, 29.723], [1.954, 1.954, 31.16], [-0.0, 1.954, 32.603]]}, "run_times": ["r²SCAN+rVV10 relaxation of a strained layer in VASP, 2 runs (4 atoms): 81 to 239 s each on 16 vCPUs (AMD EPYC).", "r²SCAN and HSE06 levels of a strained layer in VASP, 2 runs (4 atoms): 37 to 169 s each on 16 vCPUs (AMD EPYC).", "r²SCAN levels of a strained layer, without and with spin–orbit coupling, in VASP, 2 runs (4 atoms): 29 to 76 s each on 16 vCPUs (AMD EPYC, Intel Xeon).", "r²SCAN relaxation of the superlattice in VASP (24 atoms): 291 s on 16 vCPUs (Intel Xeon)."]}